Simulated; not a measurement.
{"formula": "Tl3PaSb3S8", "space_group": "R-3m", "property": "Mössbauer parameters", "of": {"nucleus": "121Sb"}, "method": {"name": "r²SCAN+rVV10", "program": "dft", "known_error": "In our tests its isomer shifts missed 16 measured ones by 0.5 mm/s on average, and its quadrupole couplings missed 83 measured ones of various elements, three of them Sb's, by 10% in the median."}, "notes": ["The parameters are for atoms at rest. Velocities are for the γ ray of 37.13 keV. The coupling is eQVzz, for the ground level's tabulated quadrupole moment Q of −543 mb (Stone, IAEA, INDC(NDS)-0833, 2021).", "The hyperfine field rests on the calculated magnetic order, leaves out its orbital and dipolar parts, and isn't given as a value. At Sb in Pd₂MnSb it was 15% too large (Phys. Rev. C 13, OSTI 7362589).", "The isomer shift is against InSb, from the density at the nucleus by a straight line that is fitted to the measured shifts of 16 sites. In our tests that line put InSb itself at +0.47 mm/s, and not at zero. How well it ranks similar crystals hasn't been tested.", "Spin–orbit coupling is left out, which can move the gradients at and beside Tl, Pa and Sb. In our tests it moved some heavy elements' by next to nothing, and Bi's in Bi₂Se₃ by over half.", "The gradients are those of the magnetic state, whose order, uneven filling of the orbitals or slight distortion can give a site a gradient or an asymmetry that the structure's symmetry forbids.", "Where the asymmetry is near 1, the signs and Vzz's axis say little.", "The remaining notes are on the crystal's structure and ground state.", "Few compounds of Pa have been made, so a missing competing phase is likelier than usual.", "A partly filled 5f shell has several states in r²SCAN, and a calculation can end in one that is up to 0.1 eV per atom above the lowest, with another gap and another ranking of the magnetic orders.", "r²SCAN puts the filled 5f levels of protactinium too high and the empty ones too low, which can close a gap.", "r²SCAN+rVV10 can give a metal moments that are too large, or that the real one lacks, and can choose the wrong order."], "caution": "The crystal's structure or ground state is in some doubt; see the notes after the results.", "values": {"sites": {"Sb": {"isomer_shift_mm_per_s": -8.56, "quadrupole_coupling_mm_per_s": -1.5, "Vzz_1e21_V_per_m2": 3.43, "asymmetry": 0.86, "Vzz_axis": "at right angles to c", "contact_hyperfine_field_T": null}}}, "structure": {"cell": {"a": 8.009, "c": 22.127}, "sites": [["Tl", "9d", 0.5, 0, 0.5], ["Pa", "3a", 0, 0, 0], ["Sb", "9e", 0.5, 0, 0], ["S", "6c", 0, 0, 0.2644], ["S", "18h", 0.1654, 0.8346, 0.0671]], "relaxed_in": "r²SCAN+rVV10", "starting_structure": "a calculated one from the Alexandria database"}, "ground_state": {"method": "r²SCAN+rVV10", "program": "dft", "energy_above_hull_meV_per_atom": 64, "magnetic_order": "antiferromagnetic"}, "notes_on_the_results": {"notes": ["At Sb the calculation gives a contact hyperfine field of size 0.0 to 3.8 T.", "By Löwdin's projections, Sb's valence shell holds 1.94 s and 2.24 p electrons, of which the p orbital along the axis of Vzz holds 0.72 electrons, and the two across it 0.76 each on average. These counts move charge from anions to cations, so they compare only between sites with like neighbours, and to about 0.03 electron. In our tests an imbalance of under 0.2 electron followed the gradient poorly. In a few test crystals an s electron was worth about −19 mm/s of shift, and a p electron +1.", "The remaining notes are on the crystal's structure and ground state.", "The ground state's moments on protactinium are the spins alone, without the orbital moments that spin–orbit coupling brings. The real moments on protactinium, and their order, may be quite different, or they may vanish.", "The ground state's bands, in r²SCAN+rVV10, touch or overlap only slightly, and that functional can close a real gap.", "Spin–orbit coupling takes the ground state's density of states at the Fermi level from 0.07 to 0.24 per eV per atom."]}, "run_times": {"this_property": ["r²SCAN+rVV10 single point with electric field gradients, 2 runs (30 atoms, spin-polarised): 2.9 min (72 k-points) and 3.0 min (144 k-points) on 16 vCPUs (Intel Xeon).", "r²SCAN+rVV10 single point (30 atoms, 108 k-points, spin-polarised): 4.2 min on 16 vCPUs (Intel Xeon).", "Together these used 2.7 vCPU-hours."]}}